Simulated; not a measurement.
{"formula": "C14H6F8Si", "space_group": "C2/c", "property": "relaxed structure and formation energy", "method": {"name": "r²SCAN+rVV10", "program": "dft", "known_error": "On molecular and organic crystals with hydrogen in our tests, none with a Hubbard U, it put 14 formation energies 0.1 eV per atom below their measured enthalpies, and made volumes 5% too small, on average. Its competing phases and elements may have used any of our builds. Put on one zero, their energies agreed within 0.13 meV per atom in nine of ten, but about one magnetic run in fifty ended in another state."}, "notes": ["The hull is built from a list of measured and predicted phases of these elements, in the same method. Most of those were relaxed by a learned potential and then loosely by DFT, which in a few left the potential's cell as it was.", "The formation energy leaves out zero-point energy, which matters with so much hydrogen.", "The cohesive energy is relative to free atoms, and not to free molecules.", "An organic compound can lie far above the hull and still keep, since its bonds change only over high barriers.", "The groups are judged by their atoms' distances, and leave out bonds to metals.", "A label such as C1 counts that element's sites, in the structure's order.", "Our list of phases has no other structure of this formula, so none was compared.", "In a crystal of molecules, the gap in r²SCAN+rVV10 was typically 35 to 45% narrower than by G₀W₀ in our tests."], "values": {"formation_energy_eV_per_atom": -0.563, "energy_above_hull_meV_per_atom": 508, "cohesive_energy_eV_per_atom": 5.18, "band_gap_eV": 3.03, "gap_is_direct": true, "least_direct_gap_eV": 3.03, "density_g_per_cm3": 1.84, "volume_Å3_per_atom": 11.01, "magnetic_order": "none", "covalent_groups_of_non_metals_per_formula_unit": {"C14H6F8Si": 1}, "dimensions_of_bonding": 0, "is_polar": false, "nearest_neighbours_Å": {"C–H": 1.09, "C–F": 1.33, "C–C": 1.37, "Si–C": 1.86}, "neighbours": {"Si": "4 C (2 at 1.86 and 2 at 1.88 Å) [SiC₄ tetrahedron, angles 89 to 114°]", "C1": "3 H at 1.09 Å and 1 Si at 1.86 Å", "C2": "3 C (1 at 1.39, 1 at 1.42 and 1 at 1.48 Å)", "C3": "2 C at 1.37 and 1.42 Å (120° apart) and 1 Si at 1.88 Å", "C4, C5, C6 and C7": "1 F at 1.33 to 1.34 Å and 2 C at 1.37 to 1.39 Å", "H1, H2 and H3": "1 C at 1.09 Å", "F1, F2, F3 and F4": "1 C at 1.33 to 1.34 Å"}, "lowest_mixture_of_other_formulas": [{"formula": "C", "share_of_atoms": 0.466}, {"formula": "HF", "space_group": "Cmc2_1", "share_of_atoms": 0.276, "formation_energy_eV_per_atom": -1.678, "structure_is_from": "our own calculations"}, {"formula": "SiF4", "space_group": "I-43m", "share_of_atoms": 0.172, "formation_energy_eV_per_atom": -3.401, "structure_is_from": "the Materials Project"}, {"formula": "CH4", "space_group": "I-43m", "share_of_atoms": 0.086, "formation_energy_eV_per_atom": -0.258, "structure_is_from": "the Materials Project"}], "energy_above_that_mixture_meV_per_atom": 508}, "structure": {"cell": {"a": 10.156, "b": 17.791, "c": 7.226, "beta": 102.03}, "sites": [["Si", "4e", 0, 0.1912, 0.25], ["C", "8f", 0.0662, 0.2504, 0.4603], ["C", "8f", 0.0672, 0.0427, 0.2248], ["C", "8f", 0.1184, 0.1158, 0.2041], ["C", "8f", 0.1471, 0.0181, 0.6966], ["C", "8f", 0.1818, 0.4361, 0.8784], ["C", "8f", 0.229, 0.4924, 0.3534], ["C", "8f", 0.2404, 0.1247, 0.1531], ["H", "8f", 0.0148, 0.2851, 0.0077], ["H", "8f", 0.1078, 0.217, 0.5851], ["H", "8f", 0.1444, 0.2881, 0.4314], ["F", "8f", 0.0666, 0.4272, 0.936], ["F", "8f", 0.1127, 0.09, 0.7137], ["F", "8f", 0.1569, 0.4328, 0.3825], ["F", "8f", 0.2131, 0.3062, 0.8712]], "relaxed_in": "r²SCAN+rVV10", "before_relaxation": {"source": "a measured one from the Crystallography Open Database", "space_group": "C2/c", "cell": {"a": 10.453, "b": 17.842, "c": 7.375, "beta": 99.11}, "sites": [["Si", "4e", 0, 0.1884, 0.25], ["C", "8f", 0.0602, 0.2463, 0.4532], ["C", "8f", 0.0662, 0.0411, 0.2246], ["C", "8f", 0.1159, 0.1136, 0.2038], ["C", "8f", 0.1452, 0.0191, 0.6972], ["C", "8f", 0.1875, 0.4377, 0.8755], ["C", "8f", 0.2339, 0.4922, 0.3518], ["C", "8f", 0.236, 0.1226, 0.1547], ["H", "8f", 0.0035, 0.2834, 0.0305], ["H", "8f", 0.0762, 0.2149, 0.5601], ["H", "8f", 0.1392, 0.2706, 0.4356], ["F", "8f", 0.0729, 0.4284, 0.9291], ["F", "8f", 0.1114, 0.09, 0.7167], ["F", "8f", 0.1623, 0.4322, 0.3797], ["F", "8f", 0.2178, 0.3081, 0.8667]]}}, "measured": ["Measured at 193 K: a = 10.453 Å, b = 17.842 Å, c = 7.375 Å and β = 99.11° (Journal of Organic Chemistry, 2009; COD 4024261). The relaxed volume is 6.0% smaller. In the measured cell, the relaxed fractional coordinates put every atom but H within 0.11 Å of its measured place, and every H within 0.36 Å. A measured place of H is often rough, above all where it was found with X-rays, which hardly see H and put it too near the atom that it is bonded to."], "notes_on_the_results": {"notes": ["DFT reaches this structure both by itself and after a learned potential has taken the relaxation's first steps. No distortion of lower symmetry was looked for, except any that an order of spins or orbitals brings, so the crystal may be unstable against one.", "Its volume ends 6% smaller than in the measured structure from which it began. The calculation leaves out thermal and zero-point expansion.", "The strongest bonds, judged by their lengths, form separate SiC₁₄H₆F₈ groups, and the shortest contact between those is H–F at 2.44 Å. Between atoms other than H it is F–F at 2.73 Å.", "The formation energy is relative to diamond Si, graphite, H₂ molecules and F₂ molecules.", "No moments survive from a start with parallel spins.", "The band gap is direct, at the zone-boundary point k = (0, 1, 0). The valence bands are as high at Γ, to within 0.01 eV. Here k is in the reciprocal axes of the conventional cell."]}, "run_times": {"relaxation_and_ground_state": ["The learned potential PET-MAD, first guess at the structure, which DFT may not use (58 atoms): 36 s on 4 vCPUs (AMD EPYC).", "r²SCAN+rVV10 single point, 2 runs (58 atoms, 16 k-points, spin-polarised): 13 to 20 s each on 16 vCPUs.", "r²SCAN+rVV10 relaxation, 4 runs (58 atoms): from 7 s (16 k-points, 2 steps) to 59 s (16 k-points, 14 steps) on 16 vCPUs, summing to 2.4 min.", "r²SCAN+rVV10 single point with band energies, 2 runs (58 atoms, 16 k-points): 13 s (bands at 49 k-points) and 19 s (bands at 10 k-points) on 16 vCPUs.", "Together these used 58 vCPU-minutes."]}}